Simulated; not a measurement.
{"material": "amorphous SiO₂/largely crystalline HfO₂ with an oxide layer of 75% Li and 25% Dy", "family": "dipole layers between amorphous silica and largely crystalline hafnia", "design": {"dopant": "Li", "codopant": "Dy", "share": 25}, "added_cations_1e14_per_cm2": {"Dy": 1.81, "Li": 5.44}, "method": "Learned potentials made this structure. NEP89 quenched the two films, and PET-MAD relaxed them, and then, with every mass set to 25 u, melted the middle of the stack at 5000 K, held it at 3200 K for 4.5 ps, cooled it to 1400 K in 9 ps and then to 100 K, and relaxed it. r²SCAN in our DFT code at 500 eV (PAW, Γ point, dipole correction) then relaxed it for up to 12 steps, towards 0.12 eV/Å. Atoms tagged 0 stayed where the potentials put them, and those tagged 2 moved as one body. The undoped stacks' and crystalline oxides' values were calculated beforehand in our DFT code, with the same PAW files. A threshold shift is the vacuum step of a blank, which is the same stack with a layer of HfO₂, less this stack's. The learned potential is poor for open 4f shells, so it melted Y in place of Dy, and only the DFT relaxation tells the two apart. There Dy is trivalent, with its 4f electrons held in the core, so their levels are left out of the gap.", "check_against_measurements": "This method missed its check: for six elements, differences between mean shifts were 0.32 V off, where 0.25 was allowed and predicting no change gives 0.44. That supports a large change's direction, and not its size. The other quantities are unchecked. Measured with Dy alone, in other stacks: about −0.25 V from a 1 nm cap, of which an unknown share reached the interface (Van Elshocht et al., Journal of Vacuum Science and Technology B 27, 209, 2009). No measured shift was compared for Li.", "limits": "There is no silicon channel, gate metal or fixed charge, and the layer was put at the interface by hand. The potentials have no explicit long-range electrostatics. PET-MAD's energies favour large dipoles more than r²SCAN's do, so it probably exaggerates differences between layers. The slab's free faces can set its gap. The melt's height is fixed by an assumed volume for each oxide, which the added thickness mostly repeats.", "note": "This is one small glass. Its step scatters from glass to glass by 0.6 to 1.2 V, depending on the layer, so only the mean of many is a prediction. A state's shares are as our DFT code divides it among the atoms, and another division would give other shares.", "caution": "Some of these results are doubtful; see the notes after them.", "zero_of_the_shifts": "The blank only adds HfO₂ to HfO₂, which should shift nothing, yet its vacuum step lies 0.26 ± 0.05 V from that of the stack with no layer, for an unknown cause. So the zero of these shifts is unsure by about that much, and those from the blank were mostly more negative than the measured ones.", "threshold_shift_of_all_cells_V": {"mean": -0.707, "standard_error": 0.075, "cells": 128, "mean_from_the_stack_with_no_layer": -0.443}, "r2SCAN": {"vacuum_step_hafnia_less_silica_eV": -0.55, "slab_gap_eV": 4.314, "highest_filled_state_shares": {"Si": 0.0, "O": 0.95, "Hf": 0.05, "Dy": 0.0, "Li": 0.0}, "lowest_empty_state_shares": {"Si": 0.03, "O": 0.5, "Hf": 0.44, "Dy": 0.01, "Li": 0.02}, "threshold_shift_V": -0.846, "largest_force_left_eV_per_angstrom": 0.076, "dopants": {"Dy": {"effective_coordination_number": 4.54, "oxygen_bond_angstrom": 2.223, "share_of_its_oxygens_on_Si": 0.2, "share_of_its_oxygens_on_Hf": 0.9}, "Li": {"effective_coordination_number": 3.08, "oxygen_bond_angstrom": 1.956, "share_of_its_oxygens_on_Si": 0.53, "share_of_its_oxygens_on_Hf": 0.68}}, "Si_O_Si_bridges": 43, "oxygens_on_one_Si": 10, "O_O_bonds": 0}, "structure_from_the_learned_potentials": {"cell_angstrom": [10.5, 10.5, 28.0], "elements": "Si O O Si O O O O O O O O O O Si O O O O Si O Si O Si O O O Si O O Si O Si Si O O O O O Si O O Si Si Si Si Si O O O O O O Si Si O O O Si Si Si Si O O O O O O Si Si O O O O Hf O O Hf Hf O O Hf O O O O O Hf Hf O O Hf Hf O O Hf O O O O O Hf O O O Hf Hf Hf O O Hf O O O Hf O O O O O O O O Hf O Hf Hf Hf Hf O O O O O O O O Hf Hf Hf Hf O O O O Dy Li O Li O Li O Dy O O Li Li Li", "tags": "10011111001101001000000010101101100110010001010000011001001111001111100122122122222111111222112121112121222112121222112211221121211122121222111111111111111111", "positions_angstrom": [[5.699, 4.291, 9.572], [6.033, 1.217, 6.335], [3.886, 8.082, 8.651], [3.209, 3.254, 11.132], [3.274, 10.476, 12.417], [0.965, 6.44, 11.912], [9.903, 0.365, 10.0], [6.398, 2.768, 9.354], [4.447, 2.524, 8.062], [1.002, 2.716, 5.299], [5.683, 0.879, 13.169], [8.38, 1.996, 11.269], [8.086, 0.843, 8.021], [1.495, 7.89, 9.797], [3.244, 1.565, 8.592], [6.092, 9.52, 7.868], [1.794, 4.041, 11.307], [9.304, 9.105, 8.07], [6.905, 5.936, 6.064], [1.547, 9.244, 5.902], [5.449, 5.414, 8.314], [9.769, 4.477, 8.531], [0.288, 3.91, 7.431], [2.596, 6.413, 6.025], [8.88, 10.393, 12.668], [10.462, 9.365, 5.623], [7.76, 9.436, 10.104], [6.982, 0.121, 7.038], [8.522, 6.496, 17.992], [4.328, 4.243, 10.409], [2.14, 1.703, 5.913], [3.744, 2.758, 12.53], [8.849, 4.304, 13.583], [4.805, 9.402, 8.838], [7.857, 9.764, 5.969], [9.002, 3.217, 9.135], [3.385, 7.571, 11.589], [8.753, 5.523, 7.841], [1.642, 5.239, 5.427], [4.626, 10.162, 13.335], [5.622, 3.816, 6.163], [9.032, 7.354, 6.006], [8.516, 5.862, 6.277], [9.616, 0.798, 11.539], [4.952, 2.414, 6.511], [1.685, 10.457, 12.709], [9.152, 8.893, 6.435], [4.192, 6.049, 6.006], [2.104, 0.169, 5.361], [2.278, 7.878, 5.32], [9.487, 4.816, 5.416], [2.901, 2.028, 10.084], [1.149, 8.985, 12.184], [5.515, 5.344, 6.678], [2.284, 7.912, 8.403], [5.081, 9.376, 10.417], [2.138, 6.531, 7.58], [2.01, 1.713, 7.549], [8.719, 10.204, 9.105], [1.788, 7.721, 11.377], [0.511, 5.001, 11.319], [7.795, 3.053, 10.16], [3.814, 0.082, 8.429], [1.738, 9.137, 7.506], [10.477, 5.212, 9.796], [1.424, 10.396, 14.304], [7.104, 4.56, 10.576], [5.368, 8.807, 12.827], [4.926, 8.073, 11.421], [0.465, 4.179, 5.841], [3.65, 2.209, 5.564], [6.03, 7.016, 11.029], [7.233, 10.322, 22.635], [1.985, 3.311, 22.652], [7.382, 8.516, 18.564], [1.986, 10.316, 22.64], [4.429, 6.808, 22.701], [1.708, 8.537, 18.421], [5.858, 3.311, 21.161], [9.673, 3.315, 22.698], [7.233, 3.318, 22.629], [0.613, 10.316, 21.169], [9.674, 6.818, 22.692], [3.147, 6.623, 18.286], [9.628, 7.355, 15.232], [0.828, 9.476, 16.685], [6.246, 2.03, 15.859], [9.947, 0.571, 17.613], [7.059, 5.161, 18.445], [1.985, 6.818, 22.651], [4.429, 3.306, 22.696], [0.615, 3.318, 21.178], [1.726, 5.142, 18.541], [8.401, 1.927, 17.732], [9.998, 5.066, 20.883], [4.664, 7.44, 17.062], [2.022, 8.564, 20.689], [6.372, 8.4, 16.909], [6.028, 6.826, 19.068], [0.978, 10.408, 19.057], [7.27, 8.566, 20.684], [4.671, 2.363, 14.278], [9.996, 8.567, 20.877], [8.995, 9.459, 18.072], [2.025, 5.068, 20.696], [8.528, 8.566, 22.266], [3.277, 1.559, 22.274], [8.161, 2.491, 15.79], [0.674, 6.915, 19.01], [7.271, 5.074, 20.68], [2.638, 0.21, 16.086], [4.428, 10.308, 22.699], [7.787, 4.519, 16.484], [9.674, 10.316, 22.692], [8.524, 1.566, 22.263], [7.268, 1.567, 20.677], [0.74, 3.352, 19.108], [5.519, 5.434, 17.116], [9.997, 1.569, 20.879], [4.742, 1.559, 20.877], [3.747, 0.995, 17.727], [3.168, 3.72, 18.315], [4.747, 5.062, 20.886], [3.277, 8.558, 22.274], [6.004, 3.484, 19.024], [6.183, 5.532, 15.169], [8.525, 5.066, 22.266], [2.278, 1.998, 18.66], [5.859, 10.312, 21.166], [3.268, 8.952, 17.194], [7.756, 5.528, 13.718], [5.176, 4.233, 14.285], [2.021, 1.571, 20.689], [4.745, 8.56, 20.884], [0.852, 5.111, 16.778], [7.235, 6.817, 22.645], [8.003, 2.917, 13.733], [0.616, 6.817, 21.174], [5.864, 6.812, 21.171], [3.28, 5.059, 22.279], [9.569, 5.799, 16.332], [6.182, 10.118, 19.054], [4.864, 6.958, 15.163], [3.029, 2.111, 15.259], [1.18, 1.622, 17.0], [9.997, 9.389, 14.727], [1.477, 3.228, 15.794], [0.656, 1.084, 12.087], [6.899, 5.768, 11.998], [4.174, 10.182, 14.869], [7.243, 7.706, 9.739], [9.768, 4.174, 14.932], [5.971, 1.497, 18.09], [9.272, 0.745, 15.635], [9.768, 4.452, 12.233], [7.284, 9.514, 11.847], [7.449, 1.387, 12.894], [4.456, 4.882, 18.756]]}, "structure_after_r2SCAN": {"cell_angstrom": [10.5, 10.5, 28.0], "elements": "Si O O Si O O O O O O O O O O Si O O O O Si O Si O Si O O O Si O O Si O Si Si O O O O O Si O O Si Si Si Si Si O O O O O O Si Si O O O Si Si Si Si O O O O O O Si Si O O O O Hf O O Hf Hf O O Hf O O O O O Hf Hf O O Hf Hf O O Hf O O O O O Hf O O O Hf Hf Hf O O Hf O O O Hf O O O O O O O O Hf O Hf Hf Hf Hf O O O O O O O O Hf Hf Hf Hf O O O O Dy Li O Li O Li O Dy O O Li Li Li", "tags": "10011111001101001000000010101101100110010001010000011001001111001111100122122122222111111222112121112121222112121222112211221121211122121222111111111111111111", "positions_angstrom": [[5.662, 4.321, 9.562], [6.033, 1.217, 6.335], [3.886, 8.082, 8.651], [3.122, 3.391, 11.067], [3.276, 10.808, 12.297], [1.008, 6.632, 11.893], [9.853, 0.467, 9.992], [6.381, 2.814, 9.397], [4.447, 2.524, 8.062], [1.002, 2.716, 5.299], [5.71, 1.471, 13.019], [8.4, 2.19, 11.318], [8.086, 0.843, 8.021], [1.554, 7.995, 9.823], [3.244, 1.565, 8.592], [6.092, 9.52, 7.868], [1.725, 4.2, 11.183], [9.304, 9.105, 8.07], [6.905, 5.936, 6.064], [1.547, 9.244, 5.902], [5.449, 5.414, 8.314], [9.769, 4.477, 8.531], [0.288, 3.91, 7.431], [2.596, 6.413, 6.025], [8.934, 10.668, 12.716], [10.462, 9.365, 5.623], [7.81, 9.439, 10.175], [6.982, 0.121, 7.038], [8.538, 7.214, 17.864], [4.279, 4.341, 10.364], [2.14, 1.703, 5.913], [3.607, 3.033, 12.52], [8.805, 4.784, 13.54], [4.805, 9.402, 8.838], [7.857, 9.764, 5.969], [8.968, 3.262, 9.155], [3.393, 7.857, 11.763], [8.753, 5.523, 7.841], [1.642, 5.239, 5.427], [4.643, 10.777, 13.227], [5.622, 3.816, 6.163], [9.032, 7.354, 6.006], [8.516, 5.862, 6.277], [9.621, 1.005, 11.502], [4.952, 2.414, 6.511], [1.698, 10.751, 12.627], [9.152, 8.893, 6.435], [4.192, 6.049, 6.006], [2.104, 0.169, 5.361], [2.278, 7.878, 5.32], [9.487, 4.816, 5.416], [2.884, 2.113, 10.061], [1.179, 9.26, 12.146], [5.515, 5.344, 6.678], [2.284, 7.912, 8.403], [5.103, 9.451, 10.404], [2.138, 6.531, 7.58], [2.01, 1.713, 7.549], [8.713, 10.203, 9.116], [1.818, 7.95, 11.42], [0.498, 5.225, 11.265], [7.763, 3.178, 10.194], [3.814, 0.082, 8.429], [1.738, 9.137, 7.506], [10.439, 5.332, 9.744], [1.445, 10.848, 14.226], [7.028, 4.674, 10.581], [5.38, 9.366, 12.876], [4.933, 8.369, 11.629], [0.465, 4.179, 5.841], [3.65, 2.209, 5.564], [6.006, 7.225, 11.459], [7.175, 11.278, 22.573], [1.927, 4.266, 22.591], [7.191, 9.481, 18.492], [1.927, 11.271, 22.578], [4.37, 7.764, 22.64], [1.724, 9.415, 18.376], [5.8, 4.267, 21.099], [9.614, 4.27, 22.637], [7.174, 4.274, 22.567], [0.554, 11.272, 21.107], [9.616, 7.774, 22.63], [3.102, 7.512, 18.173], [9.468, 8.03, 15.117], [0.763, 10.298, 16.687], [6.138, 2.765, 15.842], [9.859, 1.354, 17.579], [7.01, 6.056, 18.391], [1.927, 7.774, 22.589], [4.371, 4.261, 22.634], [0.556, 4.273, 21.116], [1.652, 6.044, 18.451], [8.322, 2.699, 17.708], [9.94, 6.021, 20.821], [4.597, 8.241, 16.846], [1.963, 9.519, 20.627], [6.227, 9.31, 16.804], [6.006, 7.745, 18.986], [0.897, 11.324, 19.003], [7.211, 9.521, 20.622], [4.648, 2.924, 14.235], [9.938, 9.523, 20.815], [8.886, 10.232, 17.961], [1.966, 6.024, 20.634], [8.469, 9.522, 22.204], [3.219, 2.514, 22.212], [8.081, 3.199, 15.784], [0.655, 7.844, 18.954], [7.213, 6.029, 20.618], [2.545, 1.027, 15.997], [4.37, 11.264, 22.637], [7.663, 5.243, 16.41], [9.616, 11.272, 22.63], [8.466, 2.522, 22.201], [7.21, 2.522, 20.615], [0.646, 4.29, 19.028], [5.467, 6.285, 17.029], [9.939, 2.525, 20.817], [4.683, 2.515, 20.816], [3.599, 1.818, 17.7], [3.077, 4.593, 18.238], [4.688, 6.018, 20.824], [3.219, 9.514, 22.213], [5.924, 4.411, 18.975], [6.108, 6.152, 15.061], [8.466, 6.021, 22.204], [2.133, 2.882, 18.568], [5.801, 11.267, 21.104], [3.22, 9.78, 17.016], [7.737, 6.019, 13.668], [5.19, 4.838, 14.042], [1.963, 2.526, 20.627], [4.687, 9.515, 20.822], [0.798, 5.988, 16.676], [7.176, 7.773, 22.583], [7.922, 3.427, 13.683], [0.557, 7.772, 21.112], [5.806, 7.768, 21.11], [3.222, 6.015, 22.217], [9.462, 6.481, 16.206], [6.084, 11.074, 18.982], [4.841, 7.636, 14.983], [2.98, 2.908, 15.227], [1.064, 2.447, 16.895], [9.932, 10.067, 14.8], [1.347, 4.017, 15.655], [0.664, 1.349, 11.963], [6.359, 5.601, 12.216], [4.15, 11.114, 14.736], [7.323, 7.655, 10.196], [9.693, 4.698, 14.927], [5.759, 2.446, 18.041], [9.186, 1.473, 15.597], [9.752, 4.77, 12.214], [7.407, 9.664, 11.97], [7.533, 1.758, 12.988], [4.383, 5.762, 18.668]]}, "notes_on_the_results": {"known_limit": "Where our DFT code holds a lanthanide's 4f shell in the core, it uses pslibrary's PAW files with an added f projector. That projector was set by agreement with VASP, so a repeat in VASP isn't wholly independent. "}, "run_times": ["melt and quench of 2 cells with the learned potential PET-MAD, 64 runs (158 atoms): 2,567 to 4,824 s each on 4 vCPUs (AMD EPYC, Intel Xeon).", "r²SCAN relaxation in our DFT code, 128 runs (158 atoms): 110 to 700 s each on 16 vCPUs (AMD EPYC, Intel Xeon).", "HSE06 single point in our DFT code, 4 runs (158 atoms): 462 to 659 s each on 16 vCPUs (AMD EPYC)."]}